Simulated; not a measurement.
{"formula": "CsYCoS3", "space_group": "Cmcm", "property": "altermagnetism and spin splitting", "method": {"name": "r²SCAN+rVV10", "program": "dft", "known_error": "Its classing of a given order agreed with a second analysis for all 137 antiferromagnets in our tests, so it is as sure as the calculated order and structure."}, "notes": ["In the calculated order, spins are opposed in all of the Co–Co pairs at 3.96 Å and in none at 5.35 Å. The real crystal's pattern can be another.", "The remaining notes are on the crystal's structure and ground state.", "Without a U, the gap in r²SCAN+rVV10 of a compound with moments on an open d shell can be several times too narrow.", "r²SCAN+rVV10 can choose the wrong magnetic order, or give one to a crystal that really has none."], "values": {"is_altermagnet": false, "largest_spin_moment_within_a_sphere_μB": 2.26}, "structure": {"cell": {"a": 3.955, "b": 15.238, "c": 10.478}, "sites": [["Cs", "4c", 0, 0.2617, 0.25], ["Y", "4a", 0, 0, 0], ["Co", "4c", 0, 0.5358, 0.25], ["S", "4c", 0, 0.951, 0.25], ["S", "8f", 0, 0.385, 0.5655]], "relaxed_in": "r²SCAN+rVV10", "starting_structure": "a calculated one from the Alexandria database"}, "ground_state": {"method": "r²SCAN+rVV10", "program": "dft", "energy_above_hull_meV_per_atom": 0, "magnetic_order": "antiferromagnetic"}, "notes_on_the_results": {"notes": ["It isn't an altermagnet, since a translation takes one spin's atoms to the other's, which makes the two spins' bands the same at every k-point. None of the orders that were searched is one."]}}